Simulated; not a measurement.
{"formula": "Lu4Hf3O12", "space_group": "P-1", "property": "elastic stiffness", "method": {"name": "r²SCAN, from the stresses under strains of about 1% with the atoms relaxed, at 0 K", "program": "dft", "known_error": "In our tests of r²SCAN on semiconductors and insulators without moments, the bulk modulus was typically 6% from the measured one (167 crystals), and the shear modulus 4%, mostly too high (57)."}, "notes": ["The constants are the independent ones, in Voigt's notation, with x along a and y in the plane of a and b.", "The first three moduli are a polycrystal's, as Hill's means of Reuss's and Voigt's bounds, and they give the sound speeds and the Debye temperature. The hydrostatic bulk modulus is a single crystal's, in the limit of zero pressure. The minimum conductivity is Cahill's estimate of what vibrations alone would carry in the same solid fully disordered, at high temperature, and isn't the crystal's.", "An elastically stable crystal can still have unstable vibrations.", "The values leave out spin–orbit coupling.", "The remaining notes are on the crystal's structure and ground state.", "The gap in r²SCAN is typically 20 to 30% too narrow, by our tests.", "With spin–orbit coupling a gap in r²SCAN is usually too narrow, so it needn't be nearer the real one than the gap without."], "caution": "The crystal's structure or ground state is in some doubt; see the notes after the results.", "values": {"bulk_modulus_GPa": 185, "shear_modulus_GPa": 83.3, "young_modulus_GPa": 217, "poisson_ratio": 0.3, "elastically_stable": true, "elastic_constants_GPa": {"C11": 308, "C12": 148, "C13": 138, "C22": 253, "C23": 133, "C33": 274, "C44": 98.3, "C55": 96.1, "C66": 99.6, "C14": -11.1, "C15": 0.9, "C16": 3.4, "C24": 9.0, "C25": -12.7, "C26": 1.8, "C34": 2.5, "C35": 22.0, "C36": -15.9, "C45": -3.5, "C46": 2.1, "C56": 5.7}, "density_g_per_cm3": 9.94, "hydrostatic_bulk_modulus_GPa": 184, "bulk_modulus_bounds_GPa": [184, 186], "shear_modulus_bounds_GPa": [80.1, 86.4], "universal_anisotropy_index": 0.4, "bulk_over_shear_modulus": 2.22, "young_moduli_along_x_y_z_GPa": [200, 154, 176], "linear_compressibilities_along_x_y_z_per_TPa": [1.33, 2.12, 1.98], "longitudinal_sound_speed_km_per_s": 5.46, "transverse_sound_speed_km_per_s": 2.9, "mean_sound_speed_km_per_s": 3.24, "debye_temperature_K": 414, "minimum_lattice_thermal_conductivity_W_per_m_K": 1.2}, "structure": {"cell": {"a": 6.264, "b": 6.342, "c": 12.571, "alpha": 99.37, "beta": 99.27, "gamma": 99.38}, "sites": [["Lu", "2i", 0.1112, 0.1346, 0.403], ["Lu", "2i", 0.1888, 0.3897, 0.6822], ["Lu", "2i", 0.2014, 0.3893, 0.1817], ["Lu", "2i", 0.3584, 0.6904, 0.9468], ["Hf", "2i", 0.1084, 0.143, 0.9059], ["Hf", "2i", 0.3536, 0.6744, 0.4468], ["Hf", "2i", 0.4931, 0.9942, 0.7478], ["O", "2i", 0.0701, 0.4158, 0.8419], ["O", "2i", 0.0694, 0.8314, 0.9626], ["O", "2i", 0.0886, 0.8195, 0.4623], ["O", "2i", 0.0898, 0.4306, 0.3424], ["O", "2i", 0.1787, 0.0564, 0.7146], ["O", "2i", 0.1824, 0.0387, 0.2037], ["O", "2i", 0.3141, 0.4085, 0.0309], ["O", "2i", 0.3267, 0.4248, 0.5357], ["O", "2i", 0.4216, 0.6944, 0.2908], ["O", "2i", 0.4246, 0.681, 0.7783], ["O", "2i", 0.4279, 0.0813, 0.9066], ["O", "2i", 0.4662, 0.1081, 0.4113]], "relaxed_in": "r²SCAN", "starting_structure": "a calculated one from the Materials Project"}, "ground_state": {"method": "r²SCAN", "program": "dft", "energy_above_hull_meV_per_atom": 0, "magnetic_order": "none"}, "notes_on_the_results": {"notes": ["The remaining notes are on the crystal's structure and ground state.", "The ground state's band edges weren't searched for again with spin–orbit coupling, so its gap with that may be too wide."]}, "run_times": {"this_property": ["r²SCAN relaxation in a fixed cell for the elastic constants, 2 runs (38 atoms, 40 k-points, 6 steps): 63 to 80 s each on 16 vCPUs (AMD EPYC).", "r²SCAN relaxation in a fixed cell for the elastic constants, 9 runs (38 atoms, 40 k-points): from 2.0 min to 9.2 min (both of those: 6 steps) on 4 vCPUs, summing to 34 min.", "r²SCAN relaxation in a fixed cell for the elastic constants, 2 runs (38 atoms, 40 k-points, 6 steps): 5 s each on one H100 GPU.", "Together these used 2.9 vCPU-hours and 10 s of an H100."]}}